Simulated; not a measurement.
{"defect": "a vacancy of Si", "place": "2.7 Å into the Si₀.₇₅Ge₀.₂₅ from interface 1, strained Si₀.₇₅Ge₀.₂₅(110) under nitrided SiO₂", "stack": "nitrided SiO₂ on strained Si₀.₇₅Ge₀.₂₅(110)", "series": ["the vacancy at site 103 in a stack of nitrided SiO₂ on Si(110), and in stacks of the same bonding, by the channel's share of Ge"], "model": "The clean cell has 235 atoms and is 10.9 × 11.5 Å in the plane. It repeats 19 Å of Si₀.₇₅Ge₀.₂₅ and 13 Å of amorphous SiO₂, with no vacuum. In the plane the Si₀.₇₅Ge₀.₂₅ has r²SCAN's lattice constant of Si (a = 5.444 Å). The alloy has its share of Ge in each plane, at random, but its atoms that bond to the film's anions are all Si, and so are those that bear H. Its band edges are those of a 16-atom cell, which in r²SCAN lay within 0.06 eV (about 10% of the gap) of the mean of six random 64-atom ones. The film is one small, fully bonded network of about 2.3 g/cm³, which stands in for the glass. It has five N atoms near interface 1 and three near interface 2, but its band edges and permittivity are taken as the pure oxide's. The channel's atoms with one, two and three bonds to O or N number 11, 0 and 0 at interface 1, and 10, 0 and 1 at interface 2. The cell has the bonds of a model of nitrided SiO₂ on Si(110). That is one of 48 networks that were annealed by switching bonds under a model of springs, with four H atoms on chosen sorts of site. The learned potential PET-MAD relaxed the lowest, and r²SCAN chose among eight for a low energy, a clean gap, a small field in the channel and a usual density. The cell was aged until 47 anneals and pushes with PET-MAD proposed nothing that r²SCAN put 0.01 eV lower. r²SCAN then relaxed its atoms and its period. A real interface has many local structures, and this is only one.", "method": "Plane-wave PAW DFT in our DFT code, with waves that fade out about a cutoff of 510 eV and end at 561, the one k-point (¼, ¼, ¼) and 0.01 eV of Gaussian smearing. The meta-GGA r²SCAN and the screened hybrid HSE06 each relaxed all the atoms, at a fixed lattice. The learned potential PET-MAD, which knows no charge, relaxed 76 starts near this site and proposed 32 forms. Rough neutral single points, and then the relaxed states' orbitals, suggested which charges could be stable with the Fermi level between about -0.2 and 1.1 eV on HSE06's scale below. No charge past ±4 was tried, nor past ±2 in a cell that differs from the clean one only by an O atom or an added H. r²SCAN relaxed the likeliest forms, and some that were built by rule, with the charge +4, +3, +2, +1, 0, −1, −2, −3 or −4. In each charge that it held, it also relaxed any new form among the lowest two that another learned potential found from those forms and 32 or more distortions. That search had two rounds, whose starts and forms are counted together, repeats included. The second had more and other distortions, and handed up to twice as many forms to r²SCAN. In the end each charge's Gaussian was moved across the layers from the defect's centre, by its fitted dipole over that charge and by 4 Å at most. The dipole was fitted again there, and that correction is the one used unless it gave a lower energy. The forms were then ranked again. HSE06 relaxed the lowest of them and further starts, with the charge +2, +1, 0, −1, −2 or −3. Each charge's lowest state was then solved again, in every functional, with a free spin and a search for lower electronic states. A charge counts only if it stays at the defect. Its periodic images are removed by this study's own solution of Komsa and Pasquarello's model, with a Gaussian charge and a fitted dipole between layers of calculated permittivity, lined up at the far atoms. As a check, HSE06 relaxed each state again in a cell of twice the area, without that search. A layer's band edges are calculated apart, in the same functional on a k-mesh, and lined up by the potential at its inner atoms. They are the bulk material's, and lack a thin layer's confinement, though a monolayer's are those of the lone sheet. A crystal's have r²SCAN's shift from spin–orbit coupling, which nothing else has, and a glass's lie in the tails of its bands. No energy has vibrations or temperature.", "known_errors": "Against 10 measured levels of dangling bonds at Si and SiC under SiO₂, HSE06 was 0.58 eV off on average (28% of the gap). That failed our check, as it did no better between like cases than predicting no change. On Si its +1/0 levels were on average 0.31 eV too low (28%), and its 0/−1 levels 0.13 eV too high (12%). On SiC those of a C adatom over a second-layer C, which may not be the measured centre, were 2.01 eV too high (62%). Against 46 measured levels of main-group defects in bulk crystals, placed in the middle of such stacks' channels, HSE06 gave a value for 43, and was 0.13 eV off on average (7% of the gap). That missed our marks, but beat predicting no change between like cases. Against 24 measured levels of transition metals placed likewise, HSE06 was 0.18 eV off on average (13% of the gap). That passed our check. Against 9 measured levels in insulators, which are less surely assigned, HSE06 gave a value for 7, and was 0.54 eV off on average (8% of the insulator's calculated gap), mostly too low. That missed our marks, but beat predicting no change between like cases. Against 36 measured valence offsets at insulators, HSE06 was 0.73 eV off on average (36% of their size), mostly too low. That missed our marks, but beat predicting no change between like cases. HSE06's isotropic hyperfine couplings were a median of 22% from 9 measured ones. That missed our marks, but beat predicting no change between like cases. A 4×4 k-mesh moved r²SCAN's formation energies of seven defects by up to 0.03 eV (about 1%) in a stack on Si that is 12 Å wide, and a Si vacancy's by 0.18 eV (about 5%) in one of 11 Å. The search for forms had one round unless the method says two, and it can miss a lower one, above all in a glass. After one round, a harder search put some charge over 0.1 eV lower in r²SCAN in 18 of 70 random defects, by 0.55 eV on average (19% of those formation energies) and up to 1.3. After two, a third round did so in 8 of 50 others, by 0.47 eV on average (23% of those formation energies) and up to 1.0. A state with fewer than two unpaired electrons had our DFT code's light search for lower electronic states, and its standard one lowered none of 180 such states. In 139 defects, VASP's r²SCAN levels on the same structures differed by 0.02 eV on average (0.8% of the first layer's HSE06 gap).", "notes": ["In r²SCAN charge +2 lies 1.03 eV lower, by its relaxation alone, once the defect has moved to a site nearby, which isn't counted here.", "In r²SCAN charge +1 lies 0.36 eV lower, by its relaxation alone, once the defect has moved to a site nearby, which isn't counted here.", "In r²SCAN charge 0 lies 1.21 eV lower, by its relaxation alone, once the defect has moved to a site nearby, which isn't counted here.", "In HSE06's charge 0 a neighbouring Si has moved into the vacant site and left its own, which makes another defect. So a level between such a charge and another joins two different defects.", "In HSE06 these atoms have left their sites in the clean stack, by up to 2.0 Å: in charge +2, +1 and 0, O220. The energies and levels of such a charge include that rearrangement.", "In charge +2, +1, 0 and −2 the atoms ended in different forms in HSE06 and r²SCAN, so part of their difference is one of structure.", "In HSE06's charge +2, +1 and 0 the defect's rebonding has left Si150 short of a bond, about 5 Å away and 2.6 Å into the amorphous SiO₂ from interface 1, strained Si₀.₇₅Ge₀.₂₅(110) under nitrided SiO₂. A carrier on such an atom counts as staying at the defect, but the place given doesn't follow it there.", "At a level outside the gap of Si₀.₇₅Ge₀.₂₅, one of the two charges would in time give its carrier to those bands. It stays at the defect here, since this thin cell's gap is wider or its own atoms hold it."], "conventions": "Edges, levels and orbitals count from each functional's own valence edge of Si₀.₇₅Ge₀.₂₅, where that layer comes nearest to the defect. A formation energy has the Fermi level there, and exchanges atoms with Si. A solid element has its r²SCAN structure, a dense k-mesh, and no spin unless it's Cr, Mn, Fe, Co or Ni. Atoms keep their numbers in the clean stack. The near atoms' places count from the defect's centre, with z across the layers. Each is at its periodic image nearest that, so a bond may cross the cell's edge. An IAO charge is an atom's charge in our DFT code's intrinsic atomic orbitals. A distortion includes any shift of whole layers against each other, which so small a cell can exaggerate.", "the_site_in_the_clean_stack_in_HSE06": {"atoms": [{"atom": "Si103", "bonds_angstrom": ["Si 2.302", "Si 2.329", "Ge 2.365", "Ge 2.366"], "bond_angles_degrees": [104.4, 106.9, 107.6, 112.0, 112.3, 113.1], "iao_charge": 0.0}], "distances_between_its_neighbours_angstrom": [3.69, 3.75, 3.82, 3.86, 3.89, 3.9]}, "band_edges_eV": {"HSE06": {"Si₀.₇₅Ge₀.₂₅": {"valence": 0.0, "conduction": 0.9}, "amorphous SiO₂": {"valence": -3.77, "conduction": 3.7}}, "HISS": {"Si₀.₇₅Ge₀.₂₅": {"valence": 0.0, "conduction": 1.16}, "amorphous SiO₂": {"valence": -4.25, "conduction": 4.29}}, "TASK": {"Si₀.₇₅Ge₀.₂₅": {"valence": 0.0, "conduction": 0.82}, "amorphous SiO₂": {"valence": -3.55, "conduction": 4.95}}, "r²SCAN": {"Si₀.₇₅Ge₀.₂₅": {"valence": 0.0, "conduction": 0.55}, "amorphous SiO₂": {"valence": -3.17, "conduction": 3.19}}, "G₀W₀ from HSE06, in the bulk crystal, on HSE06's scale, with no like correction to the defect's levels": {"known_error": "G₀W₀'s edges aren't shown to be better than the hybrids'. It has no vertex terms or vibrations, its gap of Si is 1.41 eV, or 26% over the 1.12 measured at room temperature, and a start from r²SCAN made seven crystals' gaps 6 to 15% narrower.", "Si₀.₇₅Ge₀.₂₅": {"valence": -0.55, "conduction": 0.61}}}, "lowest held charges as the Fermi level rises through the gap of Si₀.₇₅Ge₀.₂₅": {"HSE06": ["0", "−1"], "HISS": ["+1", "0", "−1"], "TASK": ["0", "−1", "−2"], "r²SCAN": ["0", "−1"]}, "charge_transition_levels": [{"charges": "+2/+1", "eV": {"HSE06": -0.37, "HISS": -0.3, "TASK": -0.61, "r²SCAN": -0.94}, "against Si₀.₇₅Ge₀.₂₅": {"under the valence edge": ["HSE06", "HISS", "TASK", "r²SCAN"]}, "in_HSE06": {"both_charges_can_be_the_lowest": true, "from the edges of Si₀.₇₅Ge₀.₂₅, eV": {"over_valence": -0.37, "under_conduction": 1.26}, "from the edges of amorphous SiO₂, eV": {"over_valence": 3.4, "under_conduction": 4.07}, "at the fixed atoms of charge +2": {"relaxation_energy_eV": 0.4}, "eV in a cell of twice the area": -0.46}}, {"charges": "+1/0", "eV": {"HSE06": -0.18, "HISS": 0.09, "TASK": -0.44, "r²SCAN": -0.38}, "against Si₀.₇₅Ge₀.₂₅": {"under the valence edge": ["HSE06", "TASK", "r²SCAN"], "in the gap": ["HISS"]}, "in_HSE06": {"both_charges_can_be_the_lowest": true, "mass_weighted_distortion_angstrom_root_u": 4.4, "note": "The two charges differ in their bonds, so the distortion and any relaxation energy include that rebonding, which may have a barrier.", "from the edges of Si₀.₇₅Ge₀.₂₅, eV": {"over_valence": -0.18, "under_conduction": 1.08}, "from the edges of amorphous SiO₂, eV": {"over_valence": 3.59, "under_conduction": 3.88}, "at the fixed atoms of charge +1": {"relaxation_energy_eV": 0.66}, "eV in a cell of twice the area": -0.1}}, {"charges": "0/−1", "eV": {"HSE06": 0.69, "HISS": 1.07, "TASK": 0.65, "r²SCAN": 0.38}, "against Si₀.₇₅Ge₀.₂₅": {"in the gap": ["HSE06", "HISS", "TASK", "r²SCAN"]}, "in_HSE06": {"both_charges_can_be_the_lowest": true, "mass_weighted_distortion_angstrom_root_u": 13.7, "note": "The two charges differ in their bonds, so the distortion and any relaxation energy include that rebonding, which may have a barrier.", "from the edges of Si₀.₇₅Ge₀.₂₅, eV": {"over_valence": 0.69, "under_conduction": 0.2}, "from the edges of amorphous SiO₂, eV": {"over_valence": 4.46, "under_conduction": 3.01}, "at the fixed atoms of charge −1": {"relaxation_energy_eV": 0.34}, "eV in a cell of twice the area": 0.68}}, {"charges": "−1/−2", "eV": {"HSE06": 0.91, "HISS": 1.22, "TASK": 0.8, "r²SCAN": 0.66}, "against Si₀.₇₅Ge₀.₂₅": {"over the conduction edge": ["HSE06", "HISS", "r²SCAN"], "in the gap": ["TASK"]}, "in_HSE06": {"both_charges_can_be_the_lowest": true, "mass_weighted_distortion_angstrom_root_u": 3.7, "from the edges of Si₀.₇₅Ge₀.₂₅, eV": {"over_valence": 0.91, "under_conduction": -0.01}, "from the edges of amorphous SiO₂, eV": {"over_valence": 4.68, "under_conduction": 2.79}, "at the fixed atoms of charge −1": {"relaxation_energy_eV": 0.21}, "at the fixed atoms of charge −2": {"relaxation_energy_eV": 0.21}, "eV in a cell of twice the area": 0.93}}], "U = E(q+1) + E(q−1) − 2E(q), in eV, by q": {"+1": {"HSE06": 0.18, "HISS": 0.4, "TASK": 0.18, "r²SCAN": 0.56}, "0": {"HSE06": 0.87, "HISS": 0.98, "TASK": 1.08, "r²SCAN": 0.76}, "−1": {"HSE06": 0.22, "HISS": 0.14, "TASK": 0.15, "r²SCAN": 0.28}}, "charge_states": [{"charge": "+2", "formation_energy_eV": {"HSE06": 3.51, "HISS": 3.5, "r²SCAN": 4.28}, "in_HSE06": {"net_spin_moment_mu_B": 0, "atoms": [{"atom": "Si114", "bonds_angstrom": {"O220": 1.674, "Si116": 2.39, "Ge87": 2.407, "Ge105": 2.466}, "bond_angles_degrees": [96.8, 98.6, 104.2, 114.3, 115.4, 127.7], "iao_charge": 0.54, "iao_charge_in_the_clean_stack": 0.48}, {"atom": "Si97", "bonds_angstrom": {"Si85": 2.263, "Si99": 2.284, "Si119": 2.296}, "bond_angles_degrees": [113.9, 116.6, 123.8], "iao_charge": 0.17, "iao_charge_in_the_clean_stack": -0.05}, {"atom": "Ge105", "bonds_angstrom": {"Si113": 2.337, "Si104": 2.405, "Si95": 2.465, "Si114": 2.466}, "bond_angles_degrees": [97.0, 102.8, 104.7, 106.2, 112.4, 131.1], "iao_charge": -0.15, "iao_charge_in_the_clean_stack": -0.12}, {"atom": "Ge87", "bonds_angstrom": {"Si88": 2.371, "Si96": 2.404, "Si114": 2.407, "Ge78": 2.472}, "bond_angles_degrees": [90.7, 106.2, 106.3, 109.0, 114.0, 129.8], "iao_charge": -0.12, "iao_charge_in_the_clean_stack": -0.06}, {"atom": "Si120", "bonds_angstrom": {"O231": 1.66, "O220": 1.665, "Si98": 2.351, "Si110": 2.376}, "bond_angles_degrees": [99.5, 100.1, 112.5, 114.1, 114.5, 116.9], "iao_charge": 0.99, "iao_charge_in_the_clean_stack": 0.48}, {"atom": "Si150", "bonds_angstrom": {"O176": 1.561, "N127": 1.663, "N123": 1.676}, "bond_angles_degrees": [117.7, 119.7, 122.5], "iao_charge": 1.65, "iao_charge_in_the_clean_stack": 1.64}, {"atom": "O220", "bonds_angstrom": {"Si120": 1.665, "Si114": 1.674}, "bond_angles_degrees": [132.2], "iao_charge": -0.89, "iao_charge_in_the_clean_stack": -0.91}], "distances_across_the_defect_angstrom": {"Si114–Ge87": 2.41, "Si114–Ge105": 2.47, "Ge105–Ge87": 3.64, "Si114–Si97": 3.88, "Si97–Ge105": 4.19, "Si97–Ge87": 4.25}, "new_bonds_angstrom": {"Ge87–Si114": 2.41, "Ge105–Si114": 2.47, "Si120–O220": 1.66}, "broken_bonds_angstrom": {"Si114–Si120": 3.05, "Si150–O220": 3.84}, "largest_move_of_a_host_atom_angstrom": {"within 5 Å": 2.03, "beyond": 0.47}, "localised_orbitals": [{"eV": 0.06, "spin": "both", "filling": 0.0, "share_on_the_near_atoms": 0.66, "largest_shares": {"Si97": 0.39}}], "included_correction_for_periodic_images_eV": 0.23, "near_atoms_angstrom": {"Si114": [1.01, 0.52, 0.56], "O220": [1.18, -0.79, 1.59], "Ge105": [-1.01, 1.88, 0.15], "Ge87": [1.52, 0.07, -1.75], "Si97": [-1.62, -2.27, -0.09], "Si120": [2.42, -1.86, 1.85], "Si116": [2.53, 2.02, 1.63], "Si95": [-2.57, 1.93, -1.75], "Si113": [-2.43, 1.92, 2.0], "Ge78": [0.04, 0.09, -3.73], "Si119": [-2.72, -1.83, 1.87], "O222": [-1.6, -1.6, 3.06], "Si85": [-2.74, -1.82, -2.0], "Si99": [0.0, -3.87, 0.09], "Si88": [2.8, -1.92, -1.9], "Si96": [2.84, 2.08, -1.88], "Si104": [0.09, 4.02, 0.1], "Si98": [3.98, -1.87, 0.08], "Si110": [1.19, -3.88, 2.09], "O231": [3.43, -1.44, 3.1], "O176": [-0.01, -1.12, 5.05], "Si150": [0.95, 0.08, 5.33], "N127": [0.32, 1.59, 5.6], "N123": [2.62, -0.07, 5.25]}}, "change of HSE06's formation energy in a cell of twice the area, eV": 0.05, "higher_forms_without_the_electronic_search": {"HSE06": [{"eV_higher": 0.34, "net_spin_moment_mu_B": 0, "new_bonds_angstrom": {"Ge87–Si114": 2.36, "Si97–O220": 1.67, "Ge105–Si114": 2.36}, "broken_bonds_angstrom": {"Si114–Si120": 3.9, "Si150–O220": 4.78}}]}}, {"charge": "+1", "formation_energy_eV": {"HSE06": 3.14, "HISS": 3.2, "r²SCAN": 3.34}, "in_HSE06": {"net_spin_moment_mu_B": 1, "atoms": [{"atom": "Si114", "bonds_angstrom": {"O220": 1.676, "Si116": 2.398, "Ge87": 2.404, "Ge105": 2.455}, "bond_angles_degrees": [95.8, 97.1, 103.0, 112.5, 117.0, 130.7], "iao_charge": 0.54, "iao_charge_in_the_clean_stack": 0.48}, {"atom": "Si97", "bonds_angstrom": {"Si119": 2.295, "Si85": 2.299, "Si99": 2.311}, "bond_angles_degrees": [106.6, 108.1, 114.0], "iao_charge": -0.05, "iao_charge_in_the_clean_stack": -0.05}, {"atom": "Ge105", "bonds_angstrom": {"Si113": 2.338, "Si104": 2.4, "Si114": 2.455, "Si95": 2.465}, "bond_angles_degrees": [98.6, 102.2, 104.8, 106.2, 112.1, 130.6], "iao_charge": -0.14, "iao_charge_in_the_clean_stack": -0.12}, {"atom": "Ge87", "bonds_angstrom": {"Si88": 2.372, "Si96": 2.402, "Si114": 2.404, "Ge78": 2.473}, "bond_angles_degrees": [92.1, 106.0, 106.4, 109.0, 114.2, 128.7], "iao_charge": -0.11, "iao_charge_in_the_clean_stack": -0.06}, {"atom": "Si120", "bonds_angstrom": {"O220": 1.662, "O231": 1.665, "Si98": 2.349, "Si110": 2.377}, "bond_angles_degrees": [99.5, 100.1, 112.5, 113.2, 114.4, 117.9], "iao_charge": 0.98, "iao_charge_in_the_clean_stack": 0.48}, {"atom": "Si150", "bonds_angstrom": {"O176": 1.559, "N127": 1.665, "N123": 1.677}, "bond_angles_degrees": [117.6, 119.6, 122.7], "iao_charge": 1.65, "iao_charge_in_the_clean_stack": 1.64}, {"atom": "O220", "bonds_angstrom": {"Si120": 1.662, "Si114": 1.676}, "bond_angles_degrees": [133.1], "iao_charge": -0.89, "iao_charge_in_the_clean_stack": -0.91}], "distances_across_the_defect_angstrom": {"Si114–Ge87": 2.4, "Si114–Ge105": 2.46, "Si114–Si97": 3.36, "Ge105–Ge87": 3.64, "Si97–Ge105": 3.79, "Si97–Ge87": 3.83}, "new_bonds_angstrom": {"Ge87–Si114": 2.4, "Ge105–Si114": 2.46, "Si120–O220": 1.66}, "broken_bonds_angstrom": {"Si114–Si120": 3.06, "Si150–O220": 3.78}, "largest_move_of_a_host_atom_angstrom": {"within 5 Å": 2.0, "beyond": 0.45}, "hirshfeld_spins": {"Si97": 0.46}, "hyperfine_couplings_MHz": [{"atom": "Si97", "isotope": "Si-29", "isotropic": -268.6, "principal_values": [-388.5, -208.9, -208.6]}, {"atom": "Ge89", "isotope": "Ge-73", "isotropic": -12.1, "principal_values": [-17.1, -9.8, -9.5]}, {"atom": "Si114", "isotope": "Si-29", "isotropic": -11.7, "principal_values": [-16.1, -10.9, -8.0]}, {"atom": "Si99", "isotope": "Si-29", "isotropic": -8.0, "principal_values": [-14.2, -5.4, -4.3]}], "localised_orbitals": [{"eV": -0.75, "spin": "up", "filling": 1.0, "share_on_the_near_atoms": 0.39, "largest_shares": {"Si97": 0.15, "Si99": 0.03, "Si104": 0.03, "Ge89": 0.03}}, {"eV": 0.47, "spin": "down", "filling": 0.0, "share_on_the_near_atoms": 0.72, "largest_shares": {"Si97": 0.36}}], "included_correction_for_periodic_images_eV": 0.11, "near_atoms_angstrom": {"Si114": [0.97, 0.48, 0.55], "Ge105": [-1.0, 1.88, 0.15], "O220": [1.22, -0.78, 1.63], "Si97": [-1.32, -1.89, -0.09], "Ge87": [1.52, 0.07, -1.75], "Si116": [2.5, 2.0, 1.61], "Si120": [2.45, -1.87, 1.84], "Si119": [-2.63, -1.78, 1.8], "Si95": [-2.58, 1.92, -1.75], "Si113": [-2.45, 1.93, 1.99], "Ge78": [0.03, 0.07, -3.72], "O222": [-1.58, -1.55, 3.07], "Si85": [-2.71, -1.86, -1.92], "Si99": [-0.05, -3.81, 0.09], "Si88": [2.79, -1.93, -1.89], "Si96": [2.83, 2.08, -1.88], "Si104": [0.08, 4.02, 0.09], "Si98": [3.99, -1.87, 0.07], "Si110": [1.2, -3.88, 2.06], "O231": [3.47, -1.45, 3.09], "O176": [-0.01, -1.13, 5.08], "Si150": [0.96, 0.08, 5.31], "N127": [0.33, 1.6, 5.58], "N123": [2.63, -0.07, 5.24]}}, "change of HSE06's formation energy in a cell of twice the area, eV": -0.05, "higher_forms_without_the_electronic_search": {"HSE06": [{"eV_higher": 0.23, "net_spin_moment_mu_B": 1}], "r²SCAN": [{"eV_higher": 0.05, "net_spin_moment_mu_B": 1}, {"eV_higher": 0.55, "net_spin_moment_mu_B": 1, "new_bonds_angstrom": {"Ge87–Si114": 2.36, "Si97–O220": 1.67, "Ge105–Si114": 2.37}, "broken_bonds_angstrom": {"Si114–Si120": 3.54, "Si150–O220": 4.78}}]}}, {"charge": "0", "formation_energy_eV": {"HSE06": 2.96, "HISS": 3.29, "r²SCAN": 2.96}, "in_HSE06": {"net_spin_moment_mu_B": 0, "atoms": [{"atom": "Si114", "bonds_angstrom": {"O220": 1.714, "Ge87": 2.396, "Ge105": 2.459, "Si116": 2.544, "Si97": 2.563}, "iao_charge": 0.5, "iao_charge_in_the_clean_stack": 0.48}, {"atom": "Si97", "bonds_angstrom": {"Si119": 2.303, "Si99": 2.333, "Si85": 2.358, "Si114": 2.563}, "bond_angles_degrees": [99.2, 100.5, 104.7, 109.4, 109.9, 129.3], "iao_charge": -0.14, "iao_charge_in_the_clean_stack": -0.05}, {"atom": "Ge105", "bonds_angstrom": {"Si113": 2.355, "Si104": 2.382, "Si95": 2.445, "Si114": 2.459}, "bond_angles_degrees": [101.2, 106.2, 106.5, 106.7, 109.5, 125.1], "iao_charge": -0.15, "iao_charge_in_the_clean_stack": -0.12}, {"atom": "Ge87", "bonds_angstrom": {"Si88": 2.381, "Si96": 2.381, "Si114": 2.396, "Ge78": 2.464}, "bond_angles_degrees": [102.7, 105.2, 105.9, 107.0, 113.7, 122.7], "iao_charge": -0.09, "iao_charge_in_the_clean_stack": -0.06}, {"atom": "Si120", "bonds_angstrom": {"O220": 1.644, "O231": 1.67, "Si98": 2.344, "Si110": 2.385}, "bond_angles_degrees": [98.8, 99.8, 111.2, 113.6, 115.1, 119.1], "iao_charge": 0.98, "iao_charge_in_the_clean_stack": 0.48}, {"atom": "Si150", "bonds_angstrom": {"O176": 1.559, "N127": 1.669, "N123": 1.677}, "bond_angles_degrees": [117.7, 119.2, 123.1], "iao_charge": 1.64, "iao_charge_in_the_clean_stack": 1.64}, {"atom": "O220", "bonds_angstrom": {"Si120": 1.644, "Si114": 1.714}, "bond_angles_degrees": [136.8], "iao_charge": -0.92, "iao_charge_in_the_clean_stack": -0.91}], "distances_across_the_defect_angstrom": {"Si114–Ge87": 2.4, "Si114–Ge105": 2.46, "Si114–Si97": 2.56, "Si97–Ge87": 3.57, "Si97–Ge105": 3.58, "Ge105–Ge87": 3.61}, "new_bonds_angstrom": {"Ge87–Si114": 2.4, "Si97–Si114": 2.56, "Ge105–Si114": 2.46, "Si120–O220": 1.64}, "broken_bonds_angstrom": {"Si114–Si120": 3.12, "Si150–O220": 3.69}, "largest_move_of_a_host_atom_angstrom": {"within 5 Å": 2.0, "beyond": 0.55}, "localised_orbitals": [{"eV": -0.22, "spin": "both", "filling": 1.0, "share_on_the_near_atoms": 0.41, "largest_shares": {"Si97": 0.07, "Si116": 0.06, "Si114": 0.06, "Ge87": 0.04}}], "included_correction_for_periodic_images_eV": -0.11, "near_atoms_angstrom": {"Si114": [0.66, 0.19, 0.49], "Si97": [-1.08, -1.62, -0.01], "Ge105": [-1.01, 1.95, 0.09], "O220": [1.28, -0.85, 1.71], "Ge87": [1.51, 0.11, -1.75], "Si116": [2.3, 1.82, 1.55], "Si119": [-2.57, -1.78, 1.74], "Si85": [-2.6, -1.78, -1.81], "Si120": [2.51, -1.93, 1.85], "Si113": [-2.45, 1.93, 1.95], "Si95": [-2.61, 1.97, -1.76], "Si99": [-0.07, -3.72, 0.11], "Ge78": [0.04, 0.09, -3.73], "O222": [-1.59, -1.55, 3.08], "Si88": [2.78, -1.89, -1.9], "Si96": [2.82, 2.09, -1.88], "Si104": [0.07, 4.08, 0.08], "Si98": [4.01, -1.87, 0.06], "Si110": [1.23, -3.93, 2.04], "O231": [3.54, -1.5, 3.1], "O176": [-0.01, -1.15, 5.09], "Si150": [0.96, 0.05, 5.28], "N127": [0.34, 1.57, 5.56], "N123": [2.63, -0.11, 5.23]}}, "change of HSE06's formation energy in a cell of twice the area, eV": 0.04, "higher_forms_without_the_electronic_search": {"HSE06": [{"eV_higher": 0.04, "net_spin_moment_mu_B": 0, "new_bonds_angstrom": {"Ge105–Si114": 2.73}}], "r²SCAN": [{"eV_higher": 0.04, "net_spin_moment_mu_B": 0}, {"eV_higher": 0.08, "net_spin_moment_mu_B": 0, "new_bonds_angstrom": {"Ge87–Si114": 2.4, "Si97–Si114": 2.57, "Ge105–Si114": 2.46, "Si120–O220": 1.65}, "broken_bonds_angstrom": {"Si114–Si120": 3.12, "Si150–O220": 3.67}}, {"eV_higher": 0.18, "net_spin_moment_mu_B": 0, "new_bonds_angstrom": {"Si97–Si112": 2.4, "Si114–Si119": 2.48}, "broken_bonds_angstrom": {"Si112–Si119": 3.49}}, {"eV_higher": 0.54, "net_spin_moment_mu_B": 0, "new_bonds_angstrom": {"Ge105–Si118": 2.55, "Si113–Si114": 2.48}, "broken_bonds_angstrom": {"Si113–Si118": 3.71}}]}}, {"charge": "−1", "formation_energy_eV": {"HSE06": 3.65, "HISS": 4.36, "r²SCAN": 3.34}, "in_HSE06": {"net_spin_moment_mu_B": 1, "atoms": [{"atom": "Si114", "bonds_angstrom": {"O220": 1.668, "Si116": 2.357, "Si120": 2.478, "Ge105": 2.656}, "bond_angles_degrees": [92.1, 93.6, 97.7, 102.4, 108.5, 149.4], "iao_charge": 0.47, "iao_charge_in_the_clean_stack": 0.48}, {"atom": "Si97", "bonds_angstrom": {"Si85": 2.328, "Si99": 2.329, "Si119": 2.354}, "bond_angles_degrees": [100.5, 100.8, 106.5], "iao_charge": -0.14, "iao_charge_in_the_clean_stack": -0.05}, {"atom": "Ge105", "bonds_angstrom": {"Si113": 2.358, "Si104": 2.411, "Si95": 2.562, "Si114": 2.656}, "bond_angles_degrees": [95.1, 99.3, 100.9, 103.2, 104.9, 146.9], "iao_charge": -0.12, "iao_charge_in_the_clean_stack": -0.12}, {"atom": "Ge87", "bonds_angstrom": {"Si88": 2.402, "Ge78": 2.461, "Si96": 2.497}, "bond_angles_degrees": [99.5, 101.7, 102.9], "iao_charge": -0.19, "iao_charge_in_the_clean_stack": -0.06}], "distances_across_the_defect_angstrom": {"Si114–Ge105": 2.66, "Si97–Ge87": 3.14, "Si114–Ge87": 3.18, "Ge105–Ge87": 3.3, "Si114–Si97": 3.42, "Si97–Ge105": 3.5}, "new_bonds_angstrom": {"Ge105–Si114": 2.66}, "largest_move_of_a_host_atom_angstrom": {"within 5 Å": 0.55, "beyond": 0.31}, "hirshfeld_spins": {"Si97": 0.26, "Ge87": 0.16, "Si96": 0.09, "Si119": 0.06}, "hyperfine_couplings_MHz": [{"atom": "Si97", "isotope": "Si-29", "isotropic": -410.3, "principal_values": [-469.9, -382.0, -379.0]}, {"atom": "Ge87", "isotope": "Ge-73", "isotropic": -173.7, "principal_values": [-185.8, -169.3, -166.1]}, {"atom": "Si96", "isotope": "Si-29", "isotropic": -102.4, "principal_values": [-123.9, -92.5, -90.8]}, {"atom": "Si112", "isotope": "Si-29", "isotropic": -35.5, "principal_values": [-43.5, -32.1, -31.0]}], "localised_orbitals": [{"eV": -0.03, "spin": "up", "filling": 1.0, "share_on_the_near_atoms": 0.52, "largest_shares": {"Si97": 0.09, "Si114": 0.08, "Ge87": 0.05, "Si116": 0.05}}, {"eV": 0.1, "spin": "down", "filling": 1.0, "share_on_the_near_atoms": 0.58, "largest_shares": {"Ge87": 0.11, "Si97": 0.08, "Si114": 0.07, "Ge105": 0.05}}, {"eV": 0.38, "spin": "up", "filling": 1.0, "share_on_the_near_atoms": 0.68, "largest_shares": {"Si97": 0.18, "Ge87": 0.17, "Si96": 0.08, "Si119": 0.05}}, {"eV": 1.12, "spin": "down", "filling": 0.0, "share_on_the_near_atoms": 0.67, "largest_shares": {"Si97": 0.2, "Ge87": 0.13, "Si96": 0.08, "Si119": 0.05}}, {"eV": 1.68, "spin": "down", "filling": 0.0, "share_on_the_near_atoms": 0.38, "largest_shares": {"Si114": 0.09, "Ge105": 0.08, "Si95": 0.05, "Si94": 0.04}}], "included_correction_for_periodic_images_eV": 0.02, "near_atoms_angstrom": {"Si114": [1.04, 0.34, 1.57], "Ge105": [-0.81, 1.74, 0.28], "Ge87": [1.19, -0.1, -1.58], "Si97": [-1.08, -1.72, -0.15], "O220": [0.7, 0.38, 3.2], "Si120": [2.42, -1.72, 1.75], "Si119": [-2.49, -1.7, 1.74], "Si95": [-2.48, 1.82, -1.66], "Si113": [-2.44, 1.97, 1.97], "Si96": [2.68, 1.89, -1.81], "Si85": [-2.65, -1.9, -1.86], "Ge78": [0.04, 0.0, -3.76], "O222": [-1.53, -1.52, 3.08], "Si116": [2.65, 2.04, 1.77], "Si99": [-0.1, -3.81, 0.07], "Si88": [2.7, -1.94, -1.91], "Si104": [0.11, 3.96, 0.1]}}, "change of HSE06's formation energy in a cell of twice the area, eV": 0.02, "higher_forms_without_the_electronic_search": {"HSE06": [{"eV_higher": 0.04, "net_spin_moment_mu_B": 1}], "r²SCAN": [{"eV_higher": 0.06, "net_spin_moment_mu_B": 1}, {"eV_higher": 0.19, "net_spin_moment_mu_B": 1, "new_bonds_angstrom": {"Si97–Si112": 2.4, "Si114–Si119": 2.47}, "broken_bonds_angstrom": {"Si112–Si119": 3.52}}, {"eV_higher": 0.35, "net_spin_moment_mu_B": 1, "new_bonds_angstrom": {"Ge87–Si97": 2.56, "Ge87–Ge105": 2.53, "Ge87–Si114": 2.47}, "broken_bonds_angstrom": {"Ge78–Ge87": 3.03, "Ge87–Si88": 3.02, "Ge87–Si96": 2.83}}, {"eV_higher": 0.43, "net_spin_moment_mu_B": 1, "new_bonds_angstrom": {"Ge105–Si118": 2.55, "Si113–Si114": 2.47}, "broken_bonds_angstrom": {"Si113–Si118": 3.76}}, {"eV_higher": 0.71, "net_spin_moment_mu_B": 1, "new_bonds_angstrom": {"Si114–Si150": 2.52, "Si116–O220": 1.64}, "broken_bonds_angstrom": {"Si114–Si116": 3.07, "Si150–O220": 3.37}}]}}, {"charge": "−2", "formation_energy_eV": {"HSE06": 4.56, "HISS": 5.58, "r²SCAN": 4.0}, "in_HSE06": {"net_spin_moment_mu_B": 0, "atoms": [{"atom": "Si114", "bonds_angstrom": {"O220": 1.703, "Si116": 2.384, "Si120": 2.466, "Ge105": 2.623}, "bond_angles_degrees": [89.1, 91.7, 95.3, 100.8, 108.0, 154.8], "iao_charge": 0.47, "iao_charge_in_the_clean_stack": 0.48}, {"atom": "Si97", "bonds_angstrom": {"Si119": 2.322, "Si99": 2.324, "Si85": 2.341}, "bond_angles_degrees": [99.2, 100.2, 101.5], "iao_charge": -0.27, "iao_charge_in_the_clean_stack": -0.05}, {"atom": "Ge105", "bonds_angstrom": {"Si113": 2.368, "Si104": 2.41, "Si95": 2.546, "Si114": 2.623}, "bond_angles_degrees": [94.2, 98.9, 101.1, 103.9, 107.8, 144.8], "iao_charge": -0.11, "iao_charge_in_the_clean_stack": -0.12}, {"atom": "Ge87", "bonds_angstrom": {"Si88": 2.413, "Si96": 2.433, "Ge78": 2.487}, "bond_angles_degrees": [97.3, 99.2, 104.7], "iao_charge": -0.23, "iao_charge_in_the_clean_stack": -0.06}], "distances_across_the_defect_angstrom": {"Si114–Ge105": 2.62, "Si114–Ge87": 2.98, "Si114–Si97": 3.17, "Ge105–Ge87": 3.22, "Si97–Ge87": 3.31, "Si97–Ge105": 3.41}, "new_bonds_angstrom": {"Ge105–Si114": 2.62}, "largest_move_of_a_host_atom_angstrom": {"within 5 Å": 0.61, "beyond": 0.23}, "localised_orbitals": [{"eV": 0.51, "spin": "both", "filling": 1.0, "share_on_the_near_atoms": 0.62, "largest_shares": {"Ge87": 0.19, "Si114": 0.08, "Si88": 0.06, "Ge105": 0.05}}, {"eV": 0.74, "spin": "both", "filling": 1.0, "share_on_the_near_atoms": 0.7, "largest_shares": {"Si97": 0.26, "Ge87": 0.06, "Si119": 0.05, "Si116": 0.05}}], "included_correction_for_periodic_images_eV": 0.09, "near_atoms_angstrom": {"Si114": [0.98, 0.24, 1.45], "Ge105": [-0.8, 1.74, 0.25], "Si97": [-1.1, -1.65, 0.01], "Ge87": [1.3, 0.05, -1.5], "O220": [0.68, 0.31, 3.13], "Si120": [2.41, -1.75, 1.72], "Si95": [-2.48, 1.84, -1.66], "Si119": [-2.59, -1.8, 1.78], "Si85": [-2.61, -1.88, -1.77], "Si113": [-2.46, 1.92, 1.94], "Ge78": [0.09, 0.04, -3.68], "Si116": [2.59, 1.99, 1.71], "Si99": [-0.15, -3.77, 0.08], "Si88": [2.7, -1.87, -1.92], "O222": [-1.6, -1.58, 3.11], "Si96": [2.75, 1.97, -1.88], "Si104": [0.1, 3.96, 0.08]}}, "change of HSE06's formation energy in a cell of twice the area, eV": 0.04, "higher_forms_without_the_electronic_search": {"r²SCAN": [{"eV_higher": 0.04, "net_spin_moment_mu_B": 0, "new_bonds_angstrom": {"Ge105–Si114": 2.65}}, {"eV_higher": 0.2, "net_spin_moment_mu_B": 0, "new_bonds_angstrom": {"Ge87–Si97": 2.57, "Ge87–Ge105": 2.61, "Ge87–Si114": 2.46}, "broken_bonds_angstrom": {"Ge78–Ge87": 3.03, "Ge87–Si96": 2.85}}, {"eV_higher": 0.27, "net_spin_moment_mu_B": 0, "new_bonds_angstrom": {"Si97–Si112": 2.41, "Si114–Si119": 2.45}, "broken_bonds_angstrom": {"Si112–Si119": 3.59}}, {"eV_higher": 0.51, "net_spin_moment_mu_B": 0, "new_bonds_angstrom": {"Ge105–Si118": 2.56, "Si113–Si114": 2.46}, "broken_bonds_angstrom": {"Si113–Si118": 3.83}}]}}], "HSE06's levels beyond that range, without the electronic search, eV": {"−2/−3": 1.53}, "charges_tried_and_not_held": {"r²SCAN": {"+4": "a hole lay in the stack's own filled states, wholly or in part", "+3": "a hole lay in the stack's own filled states, wholly or in part", "−4": "an electron lay in the stack's own empty states, wholly or in part"}}, "agreement_of_the_functionals": {"formation_energies_of_one_sign": "5 of 5"}, "run_times": ["r²SCAN relaxation in our DFT code (235 atoms): 61 s on 16 vCPUs (AMD EPYC).", "search of the defect's forms with the learned potential PET-MAD, 2 runs (234 atoms): 305 to 353 s each on 16 vCPUs (AMD EPYC).", "r²SCAN single point with a search for lower states in our DFT code (235 atoms): 123 s on 16 vCPUs (AMD EPYC).", "r²SCAN rough single points on the proposed forms in our DFT code, 7 runs (234 atoms): 131 to 168 s each on 16 vCPUs (AMD EPYC 9755, Intel Xeon, Intel Xeon 6975P-C).", "r²SCAN relaxation in our DFT code, 59 runs (234 to 235 atoms): 11 to 31 s each on one H100.", "relaxations with a learned potential, and not DFT, 12 runs (234 atoms): 7 to 17 s each on one shared H100.", "r²SCAN single point with a search for lower states in our DFT code, 9 runs (234 atoms): 12 to 27 s each on one H100.", "HSE06 relaxation in our DFT code (235 atoms): 268 s on 16 vCPUs (AMD EPYC).", "HSE06 single point with a search for lower states in our DFT code (235 atoms): 37 s on one H200.", "HSE06 relaxation in our DFT code, 17 runs (234 to 469 atoms): 15 to 74 s each on one H100.", "HSE06 single point with a search for lower states in our DFT code, 11 runs (234 atoms): 33 to 48 s each on one H100.", "HISS single point with a search for lower states in our DFT code, 5 runs (234 atoms): 48 to 51 s each on one H100.", "HISS single point with a search for lower states in our DFT code (235 atoms): 57 s on one H200.", "TASK single point with a search for lower states in our DFT code, 5 runs (234 atoms): 12 to 22 s each on one H100.", "TASK single point with a search for lower states in our DFT code (235 atoms): 108 s on 16 vCPUs (AMD EPYC).", "HSE06 relaxation in our DFT code (470 atoms): 32 s on one H200."]}